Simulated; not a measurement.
{"formula": "Li3YBr6", "space_group": "C2/c", "property": "spin–orbit splittings at the band edges", "method": {"name": "r²SCAN with spin–orbit coupling", "program": "dft", "known_error": "In our tests on 11 semiconductors with no atom heavier than tellurium, r²SCAN's split-off energies were typically 5% under the measured ones (in Carrier and Wei, arXiv:cond-mat/0403409), while its gaps are usually too narrow, and its spin splittings have had only one test against measurement (Sakano et al., arXiv:1205.3005)."}, "notes": ["The bands, and so the gap, were made self-consistent with spin–orbit coupling, with no atom moved.", "The crystal has an inversion, which with time reversal keeps every level twofold, so no band's spins are split.", "Coordinates of k are in the reciprocal axes of the conventional cell.", "The remaining notes are on the crystal's structure and ground state.", "The gap of a halide in r²SCAN+rVV10 is typically 25 to 35% too narrow, by our tests."], "caution": "Some of these results are doubtful; see the notes after them.", "structure": {"cell": {"a": 6.801, "b": 11.792, "c": 12.915, "beta": 99.99}, "sites": [["Li", "4e", 0, 0.5843, 0.25], ["Li", "8f", 0.2428, 0.4194, 0.5], ["Y", "4c", 0.25, 0.25, 0], ["Br", "8f", 0.1214, 0.4192, 0.1238], ["Br", "8f", 0.1285, 0.2558, 0.6233], ["Br", "8f", 0.1304, 0.0783, 0.1233]], "relaxed_in": "r²SCAN+rVV10", "starting_structure": "a calculated one from the Materials Project"}, "values": {"r²SCAN_gap_without_the_coupling_eV": 4.57, "r²SCAN_gap_with_the_coupling_eV": 4.42, "valence_top_at": "Γ", "conduction_bottom_at": "zone-boundary point k = (0.5, 0.5, −0.5)", "valence_spin_splitting_meV": 0, "valence_spin_splitting_coefficient_α_eV_Å": 0, "conduction_spin_splitting_meV": 0, "conduction_spin_splitting_coefficient_α_eV_Å": 0}, "ground_state": {"method": "r²SCAN+rVV10", "program": "dft", "energy_above_hull_meV_per_atom": 5, "magnetic_order": "none"}, "notes_on_the_results": {"notes": ["Without the coupling, the valence edge at Γ has three levels within 80 meV. With it, the second pair of levels there lies 50 meV lower than the first, and the third 170 meV lower. The closest fit to one threefold level has a split-off energy of 134 meV. That doesn't count as a value, since without the coupling another level lies only 96 meV beyond them, and may be among those pairs.", "Without the coupling, the conduction edge isn't a threefold level that lies clear of the other bands, so it gets no split-off energy."]}, "run_times": {"this_property": ["r²SCAN single point (20 atoms, 24 k-points): 13 s on 4 vCPUs (Intel Xeon).", "r²SCAN single point (20 atoms, 105 k-points): 12 s on 16 vCPUs (Intel Xeon).", "r²SCAN single point with band energies, 2 runs (20 atoms, 24 k-points): 10 s (bands at 18 k-points) and 19 s (bands at 56 k-points) on 16 vCPUs (Intel Xeon).", "r²SCAN+SOC single point with band energies (20 atoms, 24 k-points, with a search for the band edges over many further k-points): 26 s on 16 vCPUs (Intel Xeon).", "Together these used 19 vCPU-minutes."]}}